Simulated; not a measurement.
{"property": "binding energies and charge levels of a defect pair", "host": "rutile TiO₂", "formula": "TiO2", "space_group": "P4_2/mnm", "defect": "Nb on a site of Ti next to an interstitial H", "symbol": "Nb_Ti–H_i", "method": "The defects' values and the gaps are calculated by DFT, and not measured. The main ones are the hybrid HSE06's, with r²SCAN's beside them where those were obtained. The program is the DFT code, a plane-wave PAW code, at 420 eV, with one mean-value k-point in each supercell. In every functional the cell is held at r²SCAN's lattice, and the host's sites and the distances between them are r²SCAN's. At each charge r²SCAN relaxed many starts in the small cell (sites, bonds made or broken, spins and random moves), and the best of those in the main cell. HSE06 then relaxed the best few at the charges that might be stable, with further starts where a carrier might settle on one atom. Charged cells have Kumagai and Oba's correction (Phys. Rev. B 89, 195205), by our own code, with the static permittivity. Band edges are the perfect crystal's in the same functional, a hybrid's from a coarse mesh plus r²SCAN's change to a fine one, and they aren't shifted to the measured gap. As a check of the size, r²SCAN's lowest structures were relaxed again in the large cell. There is no spin–orbit coupling, dispersion term or vibrational energy. Each run's spin is collinear and fixed. Open shells with no net spin were tried only on dangling bonds in a covalent crystal, or where some moments had turned over by themselves. Holes on separate anions were mostly tried only with parallel spins, so their net spin is undecided.", "known_error": "Against 60 measured levels of pairs, most of them in Si and none a deep one in an oxide, this method's HSE06 missed by 0.09 eV on average and by at most 0.42, so close levels or spins may be in the wrong order, and 14 of the 60 came out metastable or at or beyond a band's edge. Against 18 measured binding energies HSE06 missed by 0.21 eV on average and by at most 0.74, nearly always binding too strongly. Other functionals' values weren't checked against measurements. Levels in wide-gap oxides and nitrides are probably less sure, since they move with the share of exact exchange. The large cell moved about 95% of r²SCAN's levels and bindings by 0.09 eV or less, though it tends to move a layered host's further. Searching 61 defects again, with three times the random moves, found a lower state in HSE06 for 5 of them, by 0.2 to 0.5 eV, and at 7 of 183 stable charges.", "definitions": "The two parts are nearest neighbours of their kinds of site, and an interstitial lies beside its partner or on an atom beside it. A binding energy is the separate parts' energy less the pair's, so it's positive where they attract. At a fixed charge the parts share it in the cheapest way that their counted states allow, which may leave a hole (h⁺) or an electron (e⁻) to the crystal. At a given Fermi level each has its own stable charge, and electrons come and go at that level. A neutral defect is the lowest of its neutral state and its charged ones with their carriers given to the crystal, at the band's edge or self-trapped. Each charge has the lowest sites, shape and spin that were found for it, so a level may join states on unlike sites. Levels are thermodynamic. Stable charges, structures and unlabelled values are HSE06's. A level at or just beyond an edge is of a localised state, and may lie inside the real gap, above all where HSE06's is too narrow. Another functional's values are for the same charges, from its own valence band, and may lie outside its own gap. They're left out where no such state was obtained in it, or its lowest isn't counted. A state isn't counted if a carrier has over 30% of its weight spread on the far half of the atoms, so shallow, hydrogen-like levels are missing, and such a donor or acceptor shows as charged across the gap. Nor is one in which the host breaks down at an extreme charge, by joining its anions with more holes than the parts bring or by further atoms leaving their sites, though most that have a milder charge's shape do count, as do most pairs with v_O at +2. Such states weren't searched in full. A state's energy is its cell's less the perfect cell's, with its electrons exchanged at the valence band's top and no reservoir for its atoms. Its nearest atoms are in Å from its middle. An atom's moment is the spin in its share of the cell, which can be a neighbour's dangling bond's. A small v is a vacancy.", "notes_with_values_in_HSE06_unless_they_name_another_method": ["Some of these results are doubtful; see the notes after them."], "band_gap_eV": {"HSE06": 3.38, "r2SCAN": 2.22}, "binding_energies": {"at_fixed_charge": [{"reaction": "Nb_Ti(+1) + H_i(+1) → Nb_Ti–H_i(+2)", "binding_eV": {"HSE06": 0.0, "r2SCAN": -0.01, "r2SCAN_in_the_large_cell": -0.04}}, {"reaction": "Nb_Ti(0) + H_i(0) → Nb_Ti–H_i(0)", "binding_eV": {"HSE06": -0.01}}], "by_fermi_level_in_HSE06": [{"fermi_level": "the host's own trapped hole's", "reaction": "Nb_Ti(+1) + H_i(+1) → Nb_Ti–H_i(+2)", "binding_eV": {"HSE06": 0.0}}, {"fermi_level": "mid-gap", "reaction": "Nb_Ti(+1) + H_i(+1) → Nb_Ti–H_i(+2)", "binding_eV": {"HSE06": 0.0}}, {"fermi_level": "the host's own trapped electron's", "reaction": "Nb_Ti(0) + H_i(0) → Nb_Ti–H_i(0)", "binding_eV": {"HSE06": -0.01}}], "between_neutral_defects_in_HSE06": {"binding_eV": {"HSE06": -0.01}, "with_their_carriers_in_the_crystal": []}}, "stable_charges_in_HSE06": [2, 0], "charge_transition_levels": [{"transition": "(+2/0)", "above_valence_band_eV": {"HSE06": 3.17}, "below_conduction_band_in_HSE06_eV": 0.21}], "levels_of_metastable_charges_between": [{"transition": "(+2/+1)", "above_valence_band_eV": {"HSE06": 3.19}, "below_conduction_band_in_HSE06_eV": 0.2}, {"transition": "(+1/0)", "above_valence_band_eV": {"HSE06": 3.16}, "below_conduction_band_in_HSE06_eV": 0.23}], "parts_alone": {"Nb_Ti": {"stable_charges_in_HSE06": [1, 0], "charge_transition_levels": [{"transition": "(+1/0)", "above_valence_band_eV": {"HSE06": 3.16}, "below_conduction_band_in_HSE06_eV": 0.22}]}, "H_i": {"stable_charges_in_HSE06": [1, 0], "charge_transition_levels": [{"transition": "(+1/0)", "above_valence_band_eV": {"HSE06": 3.16}, "below_conduction_band_in_HSE06_eV": 0.22}]}}, "states": [{"method": "HSE06", "charge": 2, "stable_for_fermi_levels_eV": [0.0, 3.17], "net_spin_μB": 0, "structure": "One H lies between the sites, with 1 O at 0.97 Å. One Nb lies on a 6-fold site of Ti, with 6 O at 1.89 to 2.08 Å. Those two atoms are 2.72 Å apart.", "energy_eV": {"HSE06": -2075.594}, "of_which_Kumagai_Oba_correction_eV": 0.145, "nearest_atoms": ["H -1.34 0.24 0.00", "Nb 1.34 -0.24 0.00", "O -1.93 1.02 0.00", "O 2.07 -1.13 -1.51", "O 2.07 -1.13 1.50", "O 2.60 1.20 0.00", "O 0.29 0.70 -1.49", "O 0.29 0.70 1.49", "O -0.29 -1.54 0.00", "O -2.56 -1.12 1.48", "O -2.56 -1.12 -1.48", "Ti -3.66 -0.22 0.00", "Ti -1.04 2.19 1.56", "Ti -1.04 2.19 -1.56"], "next_state_found": {"method": "HSE06", "higher_by_eV": {"HSE06": 0.14}, "net_spin_μB": 0, "structure": "One Nb lies on a 6-fold site of Ti, with 6 O at 1.84 to 2.20 Å. One H lies between the sites, with 1 O at 0.98 Å. Those two atoms are 2.60 Å apart."}}, {"method": "HSE06", "charge": 1, "stable_for_fermi_levels_eV": null, "net_spin_μB": 1, "structure": "One H lies between the sites, with 1 O at 0.97 Å. One Nb lies on a 6-fold site of Ti, with 6 O at 1.90 to 2.09 Å. Those two atoms are 2.71 Å apart. Its largest moments, in μB, are 0.72 on Ti.", "energy_eV": {"HSE06": -2072.407}, "of_which_Kumagai_Oba_correction_eV": 0.087}, {"method": "HSE06", "charge": 0, "stable_for_fermi_levels_eV": [3.17, 3.38], "net_spin_μB": 2, "structure": "One H lies between the sites, with 1 O at 0.97 Å. One Nb lies on a 6-fold site of Ti, with 6 O at 1.89 to 2.06 Å. Those two atoms are 2.71 Å apart. Its largest moments, in μB, are 0.73 on Ti and 0.72 on Ti.", "energy_eV": {"HSE06": -2069.249}, "of_which_Kumagai_Oba_correction_eV": 0, "nearest_atoms": ["H -1.33 0.24 -0.01", "Nb 1.33 -0.24 0.01", "O -1.93 1.01 -0.01", "O 2.07 -1.13 1.51", "O 2.08 -1.12 -1.51", "O 2.60 1.20 0.00", "O 0.29 0.69 1.48", "O -0.27 -1.51 -0.08", "O 0.30 0.72 -1.50", "O -2.57 -1.11 1.47", "O -2.57 -1.12 -1.48", "Ti -3.65 -0.24 0.00", "Ti -1.04 2.20 -1.55", "Ti -1.06 2.20 1.55", "Ti -1.15 -2.50 1.48", "Ti 3.51 -2.57 -1.48"], "next_state_found": {"method": "HSE06", "higher_by_eV": {"HSE06": 0.05}, "net_spin_μB": 2, "structure": "One H lies between the sites, with 1 O at 0.97 Å. One Nb lies on a 6-fold site of Ti, with 6 O at 1.90 to 2.09 Å. Those two atoms are 2.70 Å apart. Its largest moments, in μB, are 0.76 on Ti and 0.72 on Ti."}}], "search": {"charges_tried": [-2, -1, 0, 1, 2, 3], "r2SCAN_relaxations_in_the_small_cell": 267, "r2SCAN_relaxations_in_the_main_cell": 19, "HSE06_relaxations": 15}, "host_crystal": {"lattice": "relaxed in r²SCAN", "primitive_cell_Å": ["0.0000 0.0000 2.9535", "4.5969 0.0000 0.0000", "0.0000 4.5969 0.0000"], "atoms_Å": ["Ti 0.0000 0.0000 0.0000", "Ti 2.2985 2.2985 1.4767", "O 1.4004 1.4004 0.0000", "O 3.1965 3.1965 0.0000", "O 0.8980 3.6989 1.4767", "O 3.6989 0.8980 1.4767"], "static_permittivity_in_r2SCAN_xx_yy_zz": ["taken as 300, since a polar vibration is very soft", "taken as 300, since a polar vibration is very soft", "taken as 300, since a polar vibration is very soft"], "supercells": {"small": {"atoms": 78, "nearest_image_Å": 9.7}, "main": {"atoms": 144, "nearest_image_Å": 12.8, "matrix": [[3, 0, 2], [-3, 2, 0], [-3, 0, 2]], "k_point": [0.23, -0.23, 0.25]}, "large": {"atoms": 324, "nearest_image_Å": 16.4}}}, "notes_on_the_results": {"notes_with_values_in_HSE06_unless_they_name_another_method": ["This host has a very soft polar vibration, so its defects' energies depend more than most on the cell and the lattice.", "In HSE06 the host traps a hole by itself, 0.20 eV from the band's edge, so a further one that a defect holds no more than 0.05 eV deeper isn't counted.", "In HSE06 the host traps an electron by itself, 0.10 eV from the band's edge, so a further one that a defect holds no more than 0.05 eV deeper isn't counted."]}, "run_times": ["search of many r²SCAN relaxations, four at a time, in the small cell, 10 runs (78 to 79 atoms): 315 to 1,091 s each on 16 vCPUs (AMD EPYC, Intel Xeon).", "r²SCAN relaxation, in the main cell, 20 runs: 44 to 361 s each on 8 vCPUs (AMD EPYC).", "HSE06 band edges, in the primitive cell (6 atoms): 9 s on 32 vCPUs (AMD EPYC).", "r²SCAN band edges, in the primitive cell, 2 runs (6 atoms): 6 to 11 s each on 32 vCPUs (AMD EPYC).", "HSE06 relaxation, in the main cell, 16 runs: 6 to 25 s each on one H100.", "r²SCAN relaxation, in the large cell: 66 s on 32 vCPUs (AMD EPYC).", "r²SCAN relaxation, in the large cell, 2 runs: 8 s each on one H100."]}